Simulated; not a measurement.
{"formula": "Y5Bi", "space_group": "Cmmm", "property": "orbital make-up of the electronic states", "method": {"name": "r²SCAN, with Löwdin's projections of the states", "program": "our DFT code", "known_error": "In our tests on 61 crystals, our DFT code and VASP agreed within 0.05 eV on a centre and 1 point on a share nine times in ten, but another choice of orbitals often changes a share by 10 to 60% of itself, and typically moves a centre by 0.1 eV, or by 0.3 for an early metal's d and 0.7 for a metal's p."}, "notes": ["Our DFT code projects the states on free atoms' orbitals, made orthogonal by Löwdin's method, and our own script averages over energy, so counts and shares are approximate.", "A shell's centre is the mean energy of the middle 80% of its filled states, over all its element's atoms, and its marks are the means around their 10% and 90% points. Its count includes its share of the bonds, so a formally empty shell has one too.", "Energies are from the Fermi level, and states are counted down to −17 eV. A shell may have gaps between its marks, so its centre is a mean and needn't be a level. Weight in a distant band can pull a mark far out, and the centre too.", "Densities of states are of both spins, and are converged to about 5%, except beside narrow peaks and in dips. Those at the Fermi level are averaged over about 0.1 eV, so beside a steep edge they take in its tail.", "The rest of the states lies in shells that aren't named, such as most elements' outer s, or in no orbital, as between the atoms. Most metals' empty p shells aren't projected on, so their neighbours' counts and shares take in part of that weight.", "The d shell of Y is wide enough to take in part of the neighbours' states, so its weight in the filled states and at the Fermi level can be too high.", "These states are calculated without spin–orbit coupling, which would split Bi 6p.", "The remaining notes are on the crystal's structure and ground state.", "r²SCAN can give a metal moments that are too large, or that the real one lacks, and can choose the wrong order."], "values": {"filled_shells": {"Y 4d": {"electrons_per_atom": 2.1, "centre_eV": -1.13, "lower_mark_eV": -3.1, "upper_mark_eV": -0.2}, "Bi 6s": {"electrons_per_atom": 1.6, "centre_eV": -11.38, "lower_mark_eV": -11.5, "upper_mark_eV": -10.7}, "Bi 6p": {"electrons_per_atom": 3.8, "centre_eV": -3.14, "lower_mark_eV": -4.2, "upper_mark_eV": -1.7}}, "states_at_the_fermi_level_per_eV_per_atom": 0.84, "mean_states_per_eV_per_atom_in_ranges_from_the_fermi_level": {"−1.5 to 0 eV": 0.93, "−0.3 to 0 eV": 0.96, "0 to 0.3 eV": 0.83, "0 to 1.5 eV": 1.22}, "shares_at_the_fermi_level_percent": {"Y 4d": 83, "Bi 6p": 5, "the rest": 11}, "states_at_the_fermi_level_per_eV_per_atom_of_its_element": {"Y 4d": 0.84, "Bi 6s": 0.02, "Bi 6p": 0.24}}, "structure": {"cell": {"a": 4.859, "b": 15.384, "c": 4.986}, "sites": [["Y", "2a", 0, 0, 0], ["Y", "4i", 0, 0.3278, 0], ["Y", "4j", 0, 0.1613, 0.5], ["Bi", "2c", 0.5, 0, 0.5]], "relaxed_in": "r²SCAN", "starting_structure": "a calculated one from the Alexandria database"}, "ground_state": {"method": "r²SCAN", "program": "our DFT code", "energy_above_hull_meV_per_atom": 130, "magnetic_order": "ferromagnetic"}, "notes_on_the_results": {"notes": ["Within 1.5 eV of the Fermi level the density of states, per eV and atom and averaged over about 0.1 eV, is highest (1.65) at +0.70 eV. Within 1.5 eV of the Fermi level it is lowest (0.64) at −1.35 eV."]}, "run_times": {"this_property": ["Our DFT code, r²SCAN single point with density of states (6 atoms, 448 k-points, 2,548-point k-mesh for the density of states, spin-polarised): 38 s on 16 vCPUs (AMD EPYC)."]}}